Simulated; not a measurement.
{"formula": "CeAg2In", "space_group": "Fm-3m", "property": "altermagnetism and spin splitting", "method": {"name": "r²SCAN", "program": "dft", "known_error": "Its classing of a given order agreed with a second analysis for all 137 antiferromagnets in our tests, so it is as sure as the calculated order and structure."}, "notes": ["The remaining notes are on the crystal's structure and ground state.", "r²SCAN leaves the 4f electron of trivalent Ce at the Fermi level, which can make an insulator a metal. A partly filled 4f shell has several states in r²SCAN, and a calculation can end in one that is up to 0.1 eV per atom above the lowest.", "r²SCAN can give a metal moments that are too large, or that the real one lacks, and can choose the wrong order."], "caution": "The crystal's structure or ground state is in some doubt; see the notes after the results.", "structure": {"cell": {"a": 7.136}, "sites": [["Ce", "4a", 0, 0, 0], ["Ag", "8c", 0.25, 0.25, 0.25], ["In", "4b", 0.5, 0.5, 0.5]], "relaxed_in": "r²SCAN", "starting_structure": "a measured one from the Crystallography Open Database"}, "values": {"is_altermagnet": false, "largest_spin_moment_within_a_sphere_μB": 0.99}, "measured": ["Measured: ordered moment 0.95 μB (L21 Heusler, for Ce, 2 K, neutron diffraction).", "Measured: ordered moment 0.97 μB (L21 type (Heusler), for Ce, 2.2 K, neutron diffraction)."], "ground_state": {"method": "r²SCAN", "program": "dft", "energy_above_hull_meV_per_atom": 8, "magnetic_order": "antiferromagnetic", "kind_of_order_is_decided_in_this_method": false}, "notes_on_the_results": {"notes": ["In the calculated order, spins are opposed in 2/3 of the Ce–Ce pairs at 5.05 Å and in none at 7.14 Å. The real crystal's pattern can be another.", "It isn't an altermagnet, since a translation takes one spin's atoms to the other's, which makes the two spins' bands the same at every k-point. None of the orders that were searched is one.", "The remaining notes are on the crystal's structure and ground state.", "The magnetic order is undecided, since the states that were compared may fill their orbitals differently."]}}